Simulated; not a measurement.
{"formula": "Nb6Ni7", "space_group": "R-3m", "property": "Bader charges", "method": {"name": "r²SCAN, with Bader's analysis of the density", "program": "our DFT code", "known_error": "In our tests on over 100 crystals, our DFT code's and VASP's mean charges of an element differed by 0.01 e in the median, and by about 0.3 e at most, in perchlorates, where our DFT code's match a calculation with all the electrons."}, "notes": ["Sites are numbered by element in the order of the structure's list, and are given only where an element's atoms differ by 0.05 e or more.", "A Bader charge is not an oxidation state: in a salt it's usually smaller, and in an alloy it also counts how the atoms share the space.", "Our own script averages the atoms' charges, and gives any maximum of the density on a bond between two like atoms of a non-metal or metalloid to those atoms.", "Electrons between the atoms, as in an electride, count as an atom's unless the density has a maximum there.", "The remaining notes are on the crystal's structure and ground state.", "r²SCAN can give a metal moments that are too large, or that the real one lacks, and can choose the wrong order."], "caution": "The crystal's structure or ground state is in some doubt; see the notes after the results.", "structure": {"cell": {"a": 4.842, "c": 26.326}, "sites": [["Nb", "6c", 0, 0, 0.1686], ["Nb", "6c", 0, 0, 0.3446], ["Nb", "6c", 0, 0, 0.4506], ["Ni", "3a", 0, 0, 0], ["Ni", "18h", 0.1661, 0.8339, 0.9241]], "relaxed_in": "r²SCAN", "starting_structure": "a calculated one from the Materials Project"}, "values": {"mean_charges_e": {"Nb": 0.72, "Ni": -0.61}, "charges_of_unlike_sites_e": {"Nb1": 0.58, "Nb2": 0.89, "Nb3": 0.68, "Ni1": -0.46, "Ni2": -0.64}, "mean_basin_volumes_Å3": {"Nb": 14.9, "Ni": 12.7}}, "ground_state": {"method": "r²SCAN", "program": "our DFT code", "energy_above_hull_meV_per_atom": 17, "magnetic_order": "antiferromagnetic", "kind_of_order_is_decided_in_this_method": false}, "notes_on_the_results": {"notes": ["The remaining notes are on the crystal's structure and ground state.", "The magnetic order is undecided, since the lowest states are too close to rank with confidence."]}, "run_times": {"this_property": ["Our DFT code, r²SCAN single point with Bader charges (26 atoms, 256 k-points, spin-polarised): 4.2 min on 16 vCPUs (Intel Xeon)."]}}